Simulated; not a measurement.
{"formula": "Ca4In5Sn2", "space_group": "P2/m", "property": "orbital make-up of the electronic states", "method": {"name": "r²SCAN, with Löwdin's projections of the states", "program": "our DFT code", "known_error": "In our tests on 61 crystals, our DFT code and VASP agreed within 0.05 eV on a centre and 1 point on a share nine times in ten, but another choice of orbitals often changes a share by 10 to 60% of itself, and typically moves a centre by 0.1 eV, or by 0.3 for an early metal's d and 0.7 for a metal's p."}, "notes": ["Our DFT code projects the states on free atoms' orbitals, made orthogonal by Löwdin's method, and our own script averages over energy, so counts and shares are approximate.", "A shell's centre is the mean energy of the middle 80% of its filled states, over all its element's atoms, and its marks are the means around their 10% and 90% points. Its count includes its share of the bonds, so a formally empty shell has one too.", "Energies are from the Fermi level, and states are counted down to −17 eV. A shell may have gaps between its marks, so its centre is a mean and needn't be a level. Weight in a distant band can pull a mark far out, and the centre too.", "Densities of states are of both spins, and are converged to about 5%, except beside narrow peaks and in dips. Those at the Fermi level are averaged over about 0.1 eV, so beside a steep edge they take in its tail.", "The rest of the states lies in shells that aren't named, such as most elements' outer s, or in no orbital, as between the atoms. Most metals' empty p shells aren't projected on, so their neighbours' counts and shares take in part of that weight.", "The empty d shell of Ca is projected on for the shares, and not for the counts.", "The d shell of Ca is wide enough to take in part of the neighbours' states, so its weight at the Fermi level can be too high.", "These states are calculated without spin–orbit coupling, which would split In 5p and Sn 5p."], "structure": {"cell": {"a": 8.278, "b": 3.496, "c": 10.429, "beta": 94.82}, "sites": [["Ca", "2m", 0.2168, 0, 0.5553], ["Ca", "2m", 0.3283, 0, 0.1102], ["In", "1b", 0, 0.5, 0], ["In", "2n", 0.0496, 0.5, 0.2927], ["In", "2n", 0.3053, 0.5, 0.8375], ["Sn", "2n", 0.4409, 0.5, 0.364]], "relaxed_in": "r²SCAN", "starting_structure": "a calculated one from the Alexandria database"}, "values": {"filled_shells": {"In 5s": {"electrons_per_atom": 1.4, "centre_eV": -5.21, "lower_mark_eV": -7.7, "upper_mark_eV": -1.9}, "In 5p": {"electrons_per_atom": 2.4, "centre_eV": -2.22, "lower_mark_eV": -6.2, "upper_mark_eV": -0.4}, "Sn 5s": {"electrons_per_atom": 1.6, "centre_eV": -7.37, "lower_mark_eV": -9.5, "upper_mark_eV": -2.7}, "Sn 5p": {"electrons_per_atom": 3.1, "centre_eV": -2.67, "lower_mark_eV": -6.2, "upper_mark_eV": -0.7}}, "states_at_the_fermi_level_per_eV_per_atom": 0.5, "mean_states_per_eV_per_atom_in_ranges_from_the_fermi_level": {"−1.5 to 0 eV": 0.51, "−0.3 to 0 eV": 0.49, "0 to 0.3 eV": 0.51, "0 to 1.5 eV": 0.47}, "shares_at_the_fermi_level_percent": {"In 5p": 44, "Ca 3d": 30, "Sn 5p": 13, "In 5s": 6, "Sn 5s": 2, "the rest": 5}, "states_at_the_fermi_level_per_eV_per_atom_of_its_element": {"Ca 3d": 0.41, "In 5s": 0.066, "In 5p": 0.48, "Sn 5s": 0.049, "Sn 5p": 0.37}}, "ground_state": {"method": "r²SCAN", "program": "our DFT code", "energy_above_hull_meV_per_atom": 146, "magnetic_order": "none"}, "notes_on_the_results": {"notes": ["Within 1.5 eV of the Fermi level the density of states, per eV and atom and averaged over about 0.1 eV, is highest (0.54) at −0.85 eV. Within 1.5 eV of the Fermi level it is lowest (0.41) at +0.50 eV."]}, "run_times": {"this_property": ["Our DFT code, r²SCAN single point with density of states, 2 runs (11 atoms, 200 k-points, 1,064-point k-mesh for the density of states): 38 to 50 s each on 16 vCPUs (AMD EPYC).", "Of these, the runs added for the analysis of the shells (methods run: r²SCAN) used 13 vCPU-minutes.", "Of these, the runs added for the analysis of the Fermi level (methods run: r²SCAN) used 10 vCPU-minutes.", "A calculation may also rest on runs that weren't added for it."]}}